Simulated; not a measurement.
{"formula": "BaCu3InS4", "space_group": "Ama2", "property": "core-level binding energy in X-ray photoemission", "of": {"line": "Cu 2p3/2"}, "method": {"name": "HSE06 without the valence electrons' spin–orbit coupling, with a core electron taken out of one atom in a supercell of 54 atoms, and the valence electrons relaxed (ΔSCF)", "program": "dft", "known_error": "In our tests without moments, this calculation in HSE06 put 15 measured lines of elements past Ti too low by 0.4 to 2.8 eV, so only differences between one element's crystals should be set against measurements."}, "notes": ["The hole leaves the supercell charged. The DFT code adds 0.28 eV for its periodic images, with the electrons' permittivity of 7.1 to 7.2 that it gives in r²SCAN.", "Counted from the valence band's top, an energy tells as much of that top as of the atom's charge, and a spectrum that is counted from the Fermi level would lie higher.", "The sites of Cu are numbered as the structure lists them, and a value without a site is the mean over its atoms.", "The energies are the calculation's own, with no measured line to set their scale. In the supercell, the DFT code's search for a lower state of the electrons was off. Satellites, vibrations and surfaces are left out.", "The remaining notes are on the crystal's structure and ground state.", "r²SCAN puts Cu's and Ag's filled d levels too high, so such a compound's gap is typically 0.6 to 1.1 eV too narrow, and can close."], "values": {"binding_energy_from_the_valence_band_top_eV": 929.74, "binding_energy_from_the_valence_band_top_by_site_eV": {"Cu1": 929.79, "Cu2": 929.72}, "counted_from": "the valence band's top"}, "structure": {"cell": {"a": 10.557, "b": 10.763, "c": 6.684}, "sites": [["Ba", "4a", 0, 0, 0], ["Cu", "4b", 0.25, 0.1126, 0.2976], ["Cu", "8c", 0.1234, 0.2136, 0.5879], ["In", "4b", 0.25, 0.3653, 0.0888], ["S", "4b", 0.25, 0.0754, 0.7508], ["S", "4b", 0.25, 0.4056, 0.7296], ["S", "8c", 0.0738, 0.248, 0.2547]], "relaxed_in": "r²SCAN", "starting_structure": "a calculated one from the Open Quantum Materials Database"}, "ground_state": {"method": "r²SCAN", "program": "dft", "energy_above_hull_meV_per_atom": 12, "magnetic_order": "none"}, "notes_on_the_results": {"notes": ["The same calculation in plain r²SCAN gives a mean of 935.70 eV. Part of that difference is the core's own, and alike in all of the element's crystals."]}, "run_times": {"this_property": ["HSE06 single point (18 atoms, 18 k-points): 43 s on 16 vCPUs (AMD EPYC).", "r²SCAN DFPT permittivity and Born charges with their ground state (18 atoms, 96 k-points, further k-points of its own for the field's response): 2.3 min on 16 vCPUs (AMD EPYC).", "pydefect, image-charge correction: 1 s on 4 vCPUs (Intel Xeon).", "HSE06 ΔSCF core-level binding energy from a ground state and a spin-polarised core-hole run, 2 runs (54 atoms, 6 k-points): 41 to 77 min each on 32 vCPUs.", "r²SCAN single point (18 atoms, 18 k-points): 14 s on 4 vCPUs (AMD EPYC).", "r²SCAN ΔSCF core-level binding energy from a ground state and a spin-polarised core-hole run, 2 runs (54 atoms, 6 k-points): 2.1 to 2.3 min each on 16 vCPUs (AMD EPYC).", "Together these used 65 vCPU-hours."]}}